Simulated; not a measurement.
{"formula": "Ag2Au4In3", "space_group": "C2/m", "property": "relaxed structure and formation energy", "method": {"name": "r²SCAN", "program": "dft", "known_error": "On alloys and other crystals with few anions or none in our tests, it missed measured formation enthalpies by 0.05 eV per atom and volumes by 1.5% on average. Its competing phases and elements may have used any of our builds. Put on one zero, their energies agreed within 0.13 meV per atom in nine of ten, but about one magnetic run in fifty ended in another state."}, "notes": ["DFT took every step of the relaxation. No distortion of lower symmetry was looked for, except any that an order of spins or orbitals brings, so the crystal may be unstable against one.", "The values with spin–orbit coupling rest on a further run, with no atom moved. All the others leave it out.", "The hull is built from a list of measured and predicted phases of these elements, in the same method. Most of those were relaxed by a learned potential and then loosely by DFT, which in a few left the potential's cell as it was.", "In our tests the cohesive energies of 22 transition metals missed by 0.4 eV per atom on average, and a compound carries its elements' errors in proportion.", "The states at the Fermi level are averaged over about 0.1 eV.", "A label such as Au1 counts that element's sites, in the structure's order.", "The formation energy is relative to fcc Ag, fcc Au and tetragonal In.", "Our list of phases has no other structure of this formula, so none was compared."], "caution": "Some of these results are doubtful; see the notes after them.", "structure": {"cell": {"a": 9.307, "b": 3.732, "c": 10.465, "beta": 97.85}, "sites": [["Ag", "4i", 0.3585, 0, 0.7823], ["Au", "4i", 0.1294, 0, 0.4356], ["Au", "4i", 0.3166, 0, 0.0947], ["In", "2a", 0, 0, 0], ["In", "4i", 0.3979, 0, 0.3535]], "relaxed_in": "r²SCAN", "before_relaxation": {"source": "a calculated one from the Alexandria database", "space_group": "C2/m", "cell": {"a": 9.526, "b": 3.727, "c": 10.538, "beta": 97.95}, "sites": [["Ag", "4i", 0.3591, 0, 0.7829], ["Au", "4i", 0.1309, 0, 0.4358], ["Au", "4i", 0.3163, 0, 0.0944], ["In", "2a", 0, 0, 0], ["In", "4i", 0.3984, 0, 0.353]]}}, "values": {"formation_energy_eV_per_atom": -0.154, "energy_above_hull_meV_per_atom": 55, "cohesive_energy_eV_per_atom": 3.11, "band_gap_eV": 0.0, "states_at_fermi_level_per_eV_per_atom": 0.27, "unenhanced_sommerfeld_coefficient_mJ_per_K2_per_mol_of_atoms": 0.63, "density_g_per_cm3": 12.44, "volume_Å3_per_atom": 20.0, "magnetic_order": "none", "formation_energy_with_spin_orbit_eV_per_atom": -0.157, "band_gap_with_spin_orbit_eV": 0.0, "states_at_fermi_level_with_spin_orbit_per_eV_per_atom": 0.27, "dimensions_of_bonding": 3, "is_polar": false, "nearest_neighbours_Å": {"Au–In": 2.71, "Ag–In": 2.84}, "neighbours": {"Ag": "5 In (1 at 2.84, 2 at 3.10 and 2 at 3.20 Å) and 6 Au at 2.89 to 3.34 Å", "Au1": "5 In (1 at 2.75, 2 at 2.89 and 2 at 2.93 Å), 3 Au (1 at 2.92 and 2 at 3.08 Å) and 2 Ag at 2.96 Å", "Au2": "4 In (1 at 2.71, 2 at 2.80 and 1 at 2.98 Å), 2 Au at 2.88 Å and 4 Ag (2 at 2.89, 1 at 3.12 and 1 at 3.34 Å)", "In1": "6 Au (4 at 2.80 and 2 at 2.98 Å) and 4 Ag at 3.10 Å", "In2": "6 Au at 2.71 to 2.93 Å and 3 Ag (1 at 2.84 and 2 at 3.20 Å)"}, "shortest_distances_of_other_pairs_Å": {"In–In": 3.38, "Ag–Ag": 3.73}, "lowest_mixture_of_other_formulas": [{"formula": "AuIn", "space_group": "Cmcm", "share_of_atoms": 0.667, "formation_energy_eV_per_atom": -0.28, "structure_is_from": "our own calculations"}, {"formula": "Ag3Au", "space_group": "Pm-3m", "share_of_atoms": 0.178, "formation_energy_eV_per_atom": -0.059, "structure_is_from": "the Materials Project"}, {"formula": "Ag4Au3", "space_group": "Immm", "share_of_atoms": 0.156, "formation_energy_eV_per_atom": -0.074, "structure_is_from": "Alexandria"}], "energy_above_that_mixture_meV_per_atom": 55}, "notes_on_the_results": {"notes": ["Started from a learned potential's guess instead, DFT relaxes the crystal into another form, which isn't clearly lower.", "No lower state came from starting with parallel spins."]}, "run_times": {"relaxation_and_ground_state": ["The learned potential PET-MAD, first guess at the structure, which DFT may not use (9 atoms): 12 s on 4 vCPUs (Intel Xeon).", "r²SCAN single point, 4 runs (9 atoms): from 11 s (48 k-points, spin-polarised) to 12 s (200 k-points, light settings) on 4 vCPUs, summing to 47 s.", "r²SCAN single point, 6 runs (9 atoms): from 8 s (200 k-points, spin-polarised, light settings) to 13 s (540 k-points) on 16 vCPUs (AMD EPYC), summing to 59 s.", "r²SCAN relaxation, 4 runs (9 atoms, 5 steps): from 12 s (240 k-points) to 31 s (540 k-points) on 16 vCPUs (AMD EPYC), summing to 77 s.", "r²SCAN relaxation (9 atoms, 80 k-points, 4 steps): 16 s on 4 vCPUs (AMD EPYC).", "r²SCAN single point with band energies (9 atoms, 288 k-points, bands at 341 k-points): 12 s on 16 vCPUs (AMD EPYC).", "r²SCAN single point with density of states (9 atoms, 120 k-points, 960-point k-mesh for the density of states): 9 s on 16 vCPUs (AMD EPYC).", "r²SCAN+SOC single point with density of states (9 atoms, 120 k-points, 960-point k-mesh for the density of states): 42 s on 16 vCPUs (Intel Xeon).", "Together these used 58 vCPU-minutes."]}}